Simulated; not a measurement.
{"formula": "Ba3Cr2O8", "space_group": "C2", "property": "the electronic and static permittivities, Born charges and optical vibrations at Γ", "method": {"name": "the dielectric response, starting from the crystal as relaxed in r²SCAN+U (U = 1 eV on Cr)", "program": "our DFT code", "run_in": "PBEsol+U", "as_run": ["Perturbation theory here doesn't take r²SCAN+U with spin, so the crystal was relaxed again in PBEsol+U, with a U of 2.8 eV on Cr. Its cell is then 2.7% smaller, and its gap on the k-mesh is 0.52 eV."], "by_quantity": ["birefringence: PBEsol+U, of the electrons alone, at long wavelengths, on the crystal relaxed again in that, with a U of 2.8 eV on Cr; in size", "electronic permittivity: PBEsol+U, on the crystal relaxed again in that, with a U of 2.8 eV on Cr", "refractive index: PBEsol+U, of the electrons alone, at long wavelengths, on the crystal relaxed again in that, with a U of 2.8 eV on Cr"], "in_general": "Perturbation theory gives the electronic permittivity and Born charges, without dispersion corrections. Where it can't take the ground state's functional, the crystal is relaxed in another. Harmonic vibrations give the ions' part. Against measurements, r²SCAN's electronic permittivity was typically 5% off (HSE06's 2%), at worst 31% high or 66% low, and the top frequency 3%. Across 120 crystals, r²SCAN's static permittivity was typically 4% off below 20, and 21% above. Our DFT code gives the electrons' response and force constants. A repeat uses VASP. Our own scripts take slopes where VASP gives only forces or Berry phases, impose symmetry and sum rules, find the modes, and apply Gonze and Lee's formulas.", "caveats": ["In our tests on other crystals, without a U, PBEsol's electronic permittivity was typically 10% above measurement, and more at narrow gaps."]}, "notes": ["Our DFT code calculated the response to a field and the vibrations at Γ by perturbation theory in PBEsol+U, for the relaxed crystal, in its magnetic order."], "caution": "Some of these results are doubtful; see the notes after them.", "structure": {"cell": {"a": 9.949, "b": 5.754, "c": 7.851, "beta": 114.82}, "sites": [["Ba", "2a", 0, 0, 0], ["Ba", "4c", 0.2057, 0.9772, 0.6178], ["Cr", "4c", 0.0931, 0.4771, 0.7795], ["O", "4c", 0.0116, 0.721, 0.2986], ["O", "4c", 0.017, 0.239, 0.3077], ["O", "4c", 0.1705, 0.4456, 0.0142], ["O", "4c", 0.2262, 0.4837, 0.6964]], "relaxed_in": "r²SCAN+U (U = 1 eV on Cr)", "starting_structure": "a measured one from the Crystallography Open Database"}, "values": {"electronic_permittivity": 5.24, "static_permittivity": null, "refractive_index": 2.289, "birefringence": 0.097, "lowest_optical_vibration_at_Γ_in_cm⁻¹": 20, "highest_vibration_at_Γ_without_the_longitudinal_shift_in_cm⁻¹": 838, "highest_vibration_at_Γ_with_the_longitudinal_shift_in_cm⁻¹": 896}, "notes_on_the_results": {"notes": ["Perturbation theory here doesn't take r²SCAN+U with spin, so the crystal was relaxed again in PBEsol+U, with a U of 2.8 eV on Cr. Its cell is then 2.7% smaller, and its gap on the k-mesh is 0.52 eV. In our tests on other crystals, without a U, PBEsol's electronic permittivity was typically 10% above measurement, and more at narrow gaps.", "Electronic permittivity ε∞, with the ions held: 5.47 along b, and from 5.02 to 5.23 in the plane of a and c, with a mean of 5.24. Well below the gap and above the vibrations, the mean gives a refractive index of 2.289, and the birefringence is 0.097.", "Born charges in e, as means over directions, with their range over an element's sites: Ba +2.84 to +3.12, Cr +3.51, O −2.06 to −1.97.", "The static permittivity is too unsure to count as a result. A polar vibration, at 20 cm⁻¹, is too near zero to tell whether the crystal would distort, since for such a vibration a real frequency under 23 cm⁻¹ can't be told from an imaginary one. As calculated, the static permittivity would be 20.3 along b, and from 13.6 to 98.1 in the plane of a and c, with a mean of 44.0. The polar vibrations' mean frequency, weighted by what each adds and taken over inverse squares, is only roughly 23 cm⁻¹.", "Optical vibrations at Γ, without the longitudinal shift, run from 20 to 838 cm⁻¹, and number 36. The lowest one's kinetic energy is 55% Ba and 44% O, and the highest one's 72% O and 28% Cr. With the field that a long polar wave brings, the highest frequency in any direction is 896 cm⁻¹."], "on_the_method": {"caveats": ["The static permittivity is too unsure to count as a result. A polar vibration, at 20 cm⁻¹, is too near zero to tell whether the crystal would distort, since for such a vibration a real frequency under 23 cm⁻¹ can't be told from an imaginary one."]}}, "run_times": {"this_calculation": ["Our DFT code, PBEsol+U single point, 5 runs (13 atoms, spin-polarised): from 7 s (30 k-points, light settings) to 71 s (192 k-points) on 4 vCPUs (AMD EPYC), summing to 2.0 min.", "Our DFT code, PBEsol+U single point (13 atoms, 240 k-points, spin-polarised): 29 s on 16 vCPUs (AMD EPYC).", "Our DFT code, PBEsol+U search for the lowest filling of the orbitals, 2 runs (13 atoms, 15 k-points, spin-polarised, light settings): 6 to 67 s each on 4 vCPUs (AMD EPYC).", "Our DFT code, PBEsol+U relaxation (13 atoms, 96 k-points, spin-polarised, 8 steps): 51 s on 16 vCPUs (AMD EPYC).", "Our DFT code, PBEsol+U single point with band energies, 2 runs (13 atoms, 192 k-points, spin-polarised): 14 s (bands at 22 k-points) and 64 s (bands at 175 k-points) on 16 vCPUs.", "Our DFT code, PBEsol+U DFPT Γ-point phonons, permittivity and Born charges with their ground state (13 atoms, 192 k-points, 384-point k-mesh for the field's response in a reduced basis, spin-polarised): 31 min on 16 vCPUs (AMD EPYC).", "Together these used 9.2 vCPU-hours."]}}